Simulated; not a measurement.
{"formula": "Ti2ON2", "space_group": "P1", "property": "electric field gradients and quadrupole couplings", "method": {"name": "r²SCAN", "program": "dft", "known_error": "In our tests on 74 crystals, 83 quadrupole couplings of various elements lay typically 10% from the measured ones, and within 25% four times in five, though small ones can be far off."}, "notes": ["The gradients are for atoms at rest. Vzz is the tensor's principal value of largest size. A coupling is the size of eQVzz/h, for the isotope's tabulated quadrupole moment Q (Stone, IAEA, INDC(NDS)-0833, 2021). A site's number counts its element's sites in the structure's order.", "The remaining notes are on the crystal's structure and ground state.", "The gap in r²SCAN is typically 20 to 30% too narrow, by our tests."], "caution": "Some of these results are doubtful; see the notes after them.", "values": {"sites": {"Ti1": {"Vzz_1e21_V_per_m2": -2.47, "asymmetry": 0.94, "isotope": "49Ti", "quadrupole_coupling_size_MHz": 14.8, "highest_NQR_line_MHz": 2.86}, "Ti2": {"Vzz_1e21_V_per_m2": -5.19, "asymmetry": 0.26, "isotope": "49Ti", "quadrupole_coupling_size_MHz": 31.0, "highest_NQR_line_MHz": 6.6}, "Ti3": {"Vzz_1e21_V_per_m2": -6.28, "asymmetry": 0.77, "isotope": "49Ti", "quadrupole_coupling_size_MHz": 37.5, "highest_NQR_line_MHz": 7.53}, "Ti4": {"Vzz_1e21_V_per_m2": -3.87, "asymmetry": 0.23, "isotope": "49Ti", "quadrupole_coupling_size_MHz": 23.1, "highest_NQR_line_MHz": 4.93}, "Ti5": {"Vzz_1e21_V_per_m2": 5.2, "asymmetry": 0.47, "isotope": "49Ti", "quadrupole_coupling_size_MHz": 31.0, "highest_NQR_line_MHz": 6.5}, "Ti6": {"Vzz_1e21_V_per_m2": 4.25, "asymmetry": 0.28, "isotope": "49Ti", "quadrupole_coupling_size_MHz": 25.4, "highest_NQR_line_MHz": 5.39}, "Ti7": {"Vzz_1e21_V_per_m2": -3.7, "asymmetry": 0.67, "isotope": "49Ti", "quadrupole_coupling_size_MHz": 22.1, "highest_NQR_line_MHz": 4.51}, "Ti8": {"Vzz_1e21_V_per_m2": -5.65, "asymmetry": 0.81, "isotope": "49Ti", "quadrupole_coupling_size_MHz": 33.7, "highest_NQR_line_MHz": 6.72}, "Ti9": {"Vzz_1e21_V_per_m2": 4.15, "asymmetry": 0.86, "isotope": "49Ti", "quadrupole_coupling_size_MHz": 24.8, "highest_NQR_line_MHz": 4.88}, "Ti10": {"Vzz_1e21_V_per_m2": 3.95, "asymmetry": 0.85, "isotope": "49Ti", "quadrupole_coupling_size_MHz": 23.6, "highest_NQR_line_MHz": 4.66}, "Ti11": {"Vzz_1e21_V_per_m2": -3.73, "asymmetry": 0.51, "isotope": "49Ti", "quadrupole_coupling_size_MHz": 22.3, "highest_NQR_line_MHz": 4.65}, "Ti12": {"Vzz_1e21_V_per_m2": -4.25, "asymmetry": 0.8, "isotope": "49Ti", "quadrupole_coupling_size_MHz": 25.4, "highest_NQR_line_MHz": 5.07}, "Ti13": {"Vzz_1e21_V_per_m2": 4.84, "asymmetry": 0.09, "isotope": "49Ti", "quadrupole_coupling_size_MHz": 28.9, "highest_NQR_line_MHz": 6.19}, "Ti14": {"Vzz_1e21_V_per_m2": 4.55, "asymmetry": 0.26, "isotope": "49Ti", "quadrupole_coupling_size_MHz": 27.2, "highest_NQR_line_MHz": 5.78}, "Ti15": {"Vzz_1e21_V_per_m2": -2.46, "asymmetry": 0.39, "isotope": "49Ti", "quadrupole_coupling_size_MHz": 14.7, "highest_NQR_line_MHz": 3.1}, "Ti16": {"Vzz_1e21_V_per_m2": 4.8, "asymmetry": 0.97, "isotope": "49Ti", "quadrupole_coupling_size_MHz": 28.7, "highest_NQR_line_MHz": 5.52}, "O1": {"Vzz_1e21_V_per_m2": 2.32, "asymmetry": 0.78, "isotope": "17O", "quadrupole_coupling_size_MHz": 1.44, "highest_NQR_line_MHz": 0.395}, "O2": {"Vzz_1e21_V_per_m2": -1.85, "asymmetry": 0.92, "isotope": "17O", "quadrupole_coupling_size_MHz": 1.15, "highest_NQR_line_MHz": 0.307}, "O3": {"Vzz_1e21_V_per_m2": 1.79, "asymmetry": 0.76, "isotope": "17O", "quadrupole_coupling_size_MHz": 1.11, "highest_NQR_line_MHz": 0.305}, "O4": {"Vzz_1e21_V_per_m2": 2.0, "asymmetry": 0.88, "isotope": "17O", "quadrupole_coupling_size_MHz": 1.24, "highest_NQR_line_MHz": 0.334}, "O5": {"Vzz_1e21_V_per_m2": 2.03, "asymmetry": 0.72, "isotope": "17O", "quadrupole_coupling_size_MHz": 1.26, "highest_NQR_line_MHz": 0.349}, "O6": {"Vzz_1e21_V_per_m2": 2.17, "asymmetry": 0.83, "isotope": "17O", "quadrupole_coupling_size_MHz": 1.34, "highest_NQR_line_MHz": 0.365}, "O7": {"Vzz_1e21_V_per_m2": 1.89, "asymmetry": 0.99, "isotope": "17O", "quadrupole_coupling_size_MHz": 1.17, "highest_NQR_line_MHz": 0.311}, "O8": {"Vzz_1e21_V_per_m2": -2.32, "asymmetry": 0.76, "isotope": "17O", "quadrupole_coupling_size_MHz": 1.43, "highest_NQR_line_MHz": 0.394}, "N1": {"Vzz_1e21_V_per_m2": 0.92, "asymmetry": 0.67, "Vzz_axis": "at 62° to its shortest bond (to Ti)", "isotope": "14N", "quadrupole_coupling_size_MHz": 0.456, "highest_NQR_line_MHz": 0.419}, "N2": {"Vzz_1e21_V_per_m2": 0.85, "asymmetry": 0.77, "Vzz_axis": "at 53° to its shortest bond (to Ti)", "isotope": "14N", "quadrupole_coupling_size_MHz": 0.419, "highest_NQR_line_MHz": 0.394}, "N3": {"Vzz_1e21_V_per_m2": 1.1, "asymmetry": 0.39, "Vzz_axis": "at 63° to its shortest bond (to Ti)", "isotope": "14N", "quadrupole_coupling_size_MHz": 0.542, "highest_NQR_line_MHz": 0.46}, "N4": {"Vzz_1e21_V_per_m2": 1.18, "asymmetry": 0.39, "Vzz_axis": "at 66° to its shortest bond (to Ti)", "isotope": "14N", "quadrupole_coupling_size_MHz": 0.582, "highest_NQR_line_MHz": 0.493}, "N5": {"Vzz_1e21_V_per_m2": -1.45, "asymmetry": 0.93, "Vzz_axis": "at 14° to its shortest bond (to Ti)", "isotope": "14N", "quadrupole_coupling_size_MHz": 0.717, "highest_NQR_line_MHz": 0.705}, "N6": {"Vzz_1e21_V_per_m2": 1.38, "asymmetry": 0.73, "Vzz_axis": "at 81° to its shortest bond (to Ti)", "isotope": "14N", "quadrupole_coupling_size_MHz": 0.68, "highest_NQR_line_MHz": 0.633}, "N7": {"Vzz_1e21_V_per_m2": 1.14, "asymmetry": 0.97, "isotope": "14N", "quadrupole_coupling_size_MHz": 0.566, "highest_NQR_line_MHz": 0.562}, "N8": {"Vzz_1e21_V_per_m2": 1.01, "asymmetry": 1.0, "isotope": "14N", "quadrupole_coupling_size_MHz": 0.497, "highest_NQR_line_MHz": 0.497}, "N9": {"Vzz_1e21_V_per_m2": 1.11, "asymmetry": 0.8, "Vzz_axis": "at 54° to its shortest bond (to Ti)", "isotope": "14N", "quadrupole_coupling_size_MHz": 0.547, "highest_NQR_line_MHz": 0.52}, "N10": {"Vzz_1e21_V_per_m2": -1.08, "asymmetry": 0.77, "Vzz_axis": "at 24° to its shortest bond (to Ti)", "isotope": "14N", "quadrupole_coupling_size_MHz": 0.536, "highest_NQR_line_MHz": 0.505}, "N11": {"Vzz_1e21_V_per_m2": -1.08, "asymmetry": 0.88, "Vzz_axis": "at 46° to its shortest bond (to Ti)", "isotope": "14N", "quadrupole_coupling_size_MHz": 0.534, "highest_NQR_line_MHz": 0.518}, "N12": {"Vzz_1e21_V_per_m2": -1.01, "asymmetry": 0.76, "Vzz_axis": "at 20° to its shortest bond (to Ti)", "isotope": "14N", "quadrupole_coupling_size_MHz": 0.5, "highest_NQR_line_MHz": 0.47}, "N13": {"Vzz_1e21_V_per_m2": 1.14, "asymmetry": 0.55, "Vzz_axis": "at 62° to its shortest bond (to Ti)", "isotope": "14N", "quadrupole_coupling_size_MHz": 0.562, "highest_NQR_line_MHz": 0.499}, "N14": {"Vzz_1e21_V_per_m2": -0.87, "asymmetry": 0.96, "Vzz_axis": "at 51° to its shortest bond (to Ti)", "isotope": "14N", "quadrupole_coupling_size_MHz": 0.429, "highest_NQR_line_MHz": 0.425}, "N15": {"Vzz_1e21_V_per_m2": -0.87, "asymmetry": 0.72, "Vzz_axis": "at 23° to its shortest bond (to Ti)", "isotope": "14N", "quadrupole_coupling_size_MHz": 0.428, "highest_NQR_line_MHz": 0.399}, "N16": {"Vzz_1e21_V_per_m2": 1.5, "asymmetry": 0.35, "Vzz_axis": "at 63° to its shortest bond (to Ti)", "isotope": "14N", "quadrupole_coupling_size_MHz": 0.743, "highest_NQR_line_MHz": 0.623}}}, "structure": {"cell": {"a": 8.143, "b": 8.175, "c": 8.167, "alpha": 109.55, "beta": 109.39, "gamma": 109.35}, "sites": [["Ti", "1a", 0, 0, 0], ["Ti", "1a", 0.0022, 0.4994, 0.4914], ["Ti", "1a", 0.0525, 0.825, 0.2823], ["Ti", "1a", 0.2166, 0.5393, 0.2371], ["Ti", "1a", 0.2604, 0.2831, 0.5305], ["Ti", "1a", 0.2639, 0.7878, 0.0322], ["Ti", "1a", 0.2902, 0.0339, 0.832], ["Ti", "1a", 0.4685, 0.7437, 0.7937], ["Ti", "1a", 0.4992, 0.5727, 0.0756], ["Ti", "1a", 0.5132, 0.0814, 0.5757], ["Ti", "1a", 0.5366, 0.3199, 0.2713], ["Ti", "1a", 0.7007, 0.5279, 0.7406], ["Ti", "1a", 0.7392, 0.7871, 0.5351], ["Ti", "1a", 0.7617, 0.2976, 0.0479], ["Ti", "1a", 0.7959, 0.0402, 0.3249], ["Ti", "1a", 0.9592, 0.2545, 0.7948], ["O", "1a", 0.0288, 0.2976, 0.5841], ["O", "1a", 0.0298, 0.0158, 0.7545], ["O", "1a", 0.2434, 0.0549, 0.5768], ["O", "1a", 0.2552, 0.5114, 0.4909], ["O", "1a", 0.5214, 0.0107, 0.7933], ["O", "1a", 0.7945, 0.7778, 0.303], ["O", "1a", 0.8029, 0.561, 0.5428], ["O", "1a", 0.9755, 0.735, 0.9973], ["N", "1a", 0.0181, 0.0579, 0.2618], ["N", "1a", 0.2046, 0.7457, 0.7585], ["N", "1a", 0.2149, 0.5114, 0.9841], ["N", "1a", 0.2892, 0.0603, 0.082], ["N", "1a", 0.2987, 0.8267, 0.3093], ["N", "1a", 0.4771, 0.2761, 0.4864], ["N", "1a", 0.481, 0.5566, 0.3146], ["N", "1a", 0.4863, 0.5104, 0.805], ["N", "1a", 0.5148, 0.3232, 0.0215], ["N", "1a", 0.5309, 0.8368, 0.0745], ["N", "1a", 0.7068, 0.0121, 0.5272], ["N", "1a", 0.7148, 0.7983, 0.7696], ["N", "1a", 0.7462, 0.2386, 0.2622], ["N", "1a", 0.766, 0.3393, 0.8104], ["N", "1a", 0.9774, 0.5637, 0.2741], ["N", "1a", 0.987, 0.2443, 0.0403]], "relaxed_in": "r²SCAN", "starting_structure": "a calculated one from the Materials Project"}, "ground_state": {"method": "r²SCAN", "program": "dft", "energy_above_hull_meV_per_atom": 62, "magnetic_order": "none"}, "notes_on_the_results": {"notes": ["By Löwdin's projections, N16's p orbital along the axis of Vzz holds 1.39 electrons, and the two across it 1.42 each on average; N5's p orbital along the axis of Vzz holds 1.42 electrons, and the two across it 1.40 each on average; N6's p orbital along the axis of Vzz holds 1.37 electrons, and the two across it 1.41 each on average. These counts move charge from anions to cations, so they compare only between sites with like neighbours, and to about 0.03 electron. In our tests an imbalance of under 0.2 electron followed the gradient poorly.", "Where the asymmetry is near 1, Vzz's sign and axis say little."]}, "run_times": {"this_property": ["r²SCAN single point with electric field gradients (40 atoms, 96 k-points): 49 s on 16 vCPUs (AMD EPYC).", "r²SCAN single point (40 atoms, 96 k-points): 60 s on 16 vCPUs (AMD EPYC).", "Together these used 29 vCPU-minutes."]}}